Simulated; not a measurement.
{"formula": "LaYRu", "space_group": "I4mm", "property": "Bader charges", "method": {"name": "r²SCAN+rVV10, with Bader's analysis of the density", "program": "our DFT code", "known_error": "In our tests on over 100 crystals, our DFT code's and VASP's mean charges of an element differed by 0.01 e in the median, and by about 0.3 e at most, in perchlorates, where our DFT code's match a calculation with all the electrons."}, "notes": ["A Bader charge is not an oxidation state: in a salt it's usually smaller, and in an alloy it also counts how the atoms share the space.", "Our own script averages the atoms' charges, and gives any maximum of the density on a bond between two like atoms of a non-metal or metalloid to those atoms.", "Electrons between the atoms, as in an electride, count as an atom's unless the density has a maximum there."], "values": {"mean_charges_e": {"La": 0.84, "Y": 1.07, "Ru": -1.91}, "mean_basin_volumes_Å3": {"La": 27.9, "Y": 23.7, "Ru": 29.0}}, "structure": {"cell": {"a": 3.439, "c": 13.642}, "sites": [["La", "2a", 0, 0, 0], ["Y", "2a", 0, 0, 0.2479], ["Ru", "2a", 0, 0, 0.63]], "relaxed_in": "r²SCAN+rVV10", "starting_structure": "a calculated one from the Alexandria database"}, "ground_state": {"method": "r²SCAN+rVV10", "program": "our DFT code", "energy_above_hull_meV_per_atom": 79, "magnetic_order": "none"}, "run_times": {"this_property": ["Our DFT code, r²SCAN+rVV10 single point with Bader charges (3 atoms, 2,700 k-points): 26 s on 4 vCPUs (Intel Xeon)."]}}